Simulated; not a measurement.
{"formula": "Ti4MnIr", "space_group": "P4/mmm", "property": "orbital make-up of the electronic states", "method": {"name": "r²SCAN, with Löwdin's projections of the states", "program": "our DFT code", "known_error": "In our tests on 61 crystals, our DFT code and VASP agreed within 0.05 eV on a centre and 1 point on a share nine times in ten, but another choice of orbitals often changes a share by 10 to 60% of itself, and typically moves a centre by 0.1 eV, or by 0.3 for an early metal's d and 0.7 for a metal's p."}, "notes": ["Our DFT code projects the states on free atoms' orbitals, made orthogonal by Löwdin's method, and our own script averages over energy, so counts and shares are approximate.", "A shell's centre is the mean energy of the middle 80% of its filled states, over all its element's atoms, and its marks are the means around their 10% and 90% points. Its count includes its share of the bonds, so a formally empty shell has one too.", "Energies are from the Fermi level, and states are counted down to −12 eV, or −17 for Ti 3d. A shell may have gaps between its marks, so its centre is a mean and needn't be a level. Weight in a distant band can pull a mark far out, and the centre too.", "Densities of states are of both spins, and are converged to about 5%, except beside narrow peaks and in dips. Those at the Fermi level are averaged over about 0.1 eV, so beside a steep edge they take in its tail.", "The rest of the states lies in shells that aren't named, such as most elements' outer s, or in no orbital, as between the atoms. Most metals' empty p shells aren't projected on, so their neighbours' counts and shares take in part of that weight.", "These states are calculated without spin–orbit coupling, which would split Ir 5d.", "The remaining notes are on the crystal's structure and ground state.", "r²SCAN can give a metal moments that are too large, or that the real one lacks, and can choose the wrong order."], "structure": {"cell": {"a": 3.062, "c": 9.619}, "sites": [["Ti", "2g", 0, 0, 0.3361], ["Ti", "2h", 0.5, 0.5, 0.1514], ["Mn", "1a", 0, 0, 0], ["Ir", "1d", 0.5, 0.5, 0.5]], "relaxed_in": "r²SCAN", "starting_structure": "a calculated one from the Alexandria database"}, "values": {"filled_shells": {"Ti 3d": {"electrons_per_atom": 2.9, "centre_eV": -1.5, "lower_mark_eV": -3.9, "upper_mark_eV": -0.3}, "Mn 3d": {"electrons_per_atom": 5.9, "centre_eV": -1.83, "lower_mark_eV": -2.9, "upper_mark_eV": -0.4}, "Ir 5d": {"electrons_per_atom": 8.0, "centre_eV": -3.69, "lower_mark_eV": -5.0, "upper_mark_eV": -2.0}}, "states_at_the_fermi_level_per_eV_per_atom": 0.96, "mean_states_per_eV_per_atom_in_ranges_from_the_fermi_level": {"−1.5 to 0 eV": 1.14, "−0.3 to 0 eV": 1.05, "0 to 0.3 eV": 0.85, "0 to 1.5 eV": 0.96}, "shares_at_the_fermi_level_percent": {"Ti 3d": 60, "Mn 3d": 19, "Ir 5d": 5, "the rest": 15}, "states_at_the_fermi_level_per_eV_per_atom_of_its_element": {"Ti 3d": 0.87, "Mn 3d": 1.12, "Ir 5d": 0.28}}, "ground_state": {"method": "r²SCAN", "program": "our DFT code", "energy_above_hull_meV_per_atom": 69, "magnetic_order": "antiferromagnetic"}, "notes_on_the_results": {"notes": ["Within 1.5 eV of the Fermi level the density of states, per eV and atom and averaged over about 0.1 eV, is highest (1.97) at +1.45 eV. Within 1.5 eV of the Fermi level it is lowest (0.61) at +0.75 eV."]}, "run_times": {"this_property": ["Our DFT code, r²SCAN single point with density of states (12 atoms, 432 k-points, 1,764-point k-mesh for the density of states, spin-polarised): 36 s on 16 vCPUs (AMD EPYC)."]}}